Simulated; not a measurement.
{"formula": "ZnTiNb2O8", "space_group": "P2", "property": "orbital make-up of the electronic states", "method": {"name": "r²SCAN, with Löwdin's projections of the states", "program": "our DFT code", "known_error": "In our tests on 61 crystals, our DFT code and VASP agreed within 0.05 eV on a centre and 1 point on a share nine times in ten, but another choice of orbitals often changes a share by 10 to 60% of itself, and typically moves a centre by 0.1 eV, or by 0.3 for an early metal's d and 0.7 for a metal's p."}, "notes": ["Our DFT code projects the states on free atoms' orbitals, made orthogonal by Löwdin's method, and our own script averages over energy, so counts and shares are approximate.", "A shell's centre is the mean energy of the middle 80% of its filled states, over all its element's atoms, and its marks are the means around their 10% and 90% points. Its count includes its share of the bonds, so a formally empty shell has one too.", "What a shell has below the lowest energy that is counted, as in the 2s bands of N, O and F, is left out, so its count can be short.", "In our tests against measurement (in arXiv:1505.05245 and arXiv:2007.11150), r²SCAN put the d states of Zn and Cd 1.6 to 3.2 eV too high.", "Energies are from the valence-band top, and states are counted down to −12 eV, or −17 for Zn 3d. A shell may have gaps between its marks, so its centre is a mean and needn't be a level. Weight in a distant band can pull a mark far out, and the centre too.", "The shares of the highest filled and the lowest empty state are means over any states that are degenerate with them. Those within 0.3 eV can differ, since a flatter band nearby can outweigh that state.", "The rest of the states lies in shells that aren't named, such as most elements' outer s, or in no orbital, as between the atoms. Most metals' empty p shells aren't projected on, so their neighbours' counts and shares take in part of that weight.", "The remaining notes are on the crystal's structure and ground state.", "The gap in r²SCAN is typically 20 to 30% too narrow, by our tests."], "structure": {"cell": {"a": 4.699, "b": 5.687, "c": 4.958, "beta": 91.54}, "sites": [["Zn", "1a", 0, 0, 0], ["Ti", "1c", 0.5, 0.4727, 0], ["Nb", "1b", 0, 0.6172, 0.5], ["Nb", "1d", 0.5, 0.1098, 0.5], ["O", "2e", 0.2255, 0.9125, 0.3399], ["O", "2e", 0.2428, 0.6777, 0.8198], ["O", "2e", 0.2627, 0.4213, 0.3197], ["O", "2e", 0.291, 0.2021, 0.8141]], "relaxed_in": "r²SCAN", "starting_structure": "a calculated one from the Materials Project"}, "values": {"filled_shells": {"Zn 3d": {"electrons_per_atom": 9.9, "centre_eV": -4.01, "lower_mark_eV": -5.0, "upper_mark_eV": -1.8}, "Ti 3d": {"electrons_per_atom": 1.9, "centre_eV": -3.22, "lower_mark_eV": -5.0, "upper_mark_eV": -1.2}, "Nb 4d": {"electrons_per_atom": 2.5, "centre_eV": -3.86, "lower_mark_eV": -5.3, "upper_mark_eV": -1.5}, "O 2p": {"electrons_per_atom": 4.9, "centre_eV": -2.51, "lower_mark_eV": -5.0, "upper_mark_eV": -0.5}}, "shares_within_0.3_eV_of_the_valence_band_top_percent": {"O 2p": 90, "Zn 3d": 6, "Nb 4d": 2, "Ti 3d": 1, "the rest": 2}, "shares_within_0.3_eV_of_the_conduction_band_bottom_percent": {"Ti 3d": 53, "Nb 4d": 36, "O 2p": 7, "the rest": 4}, "shares_of_the_highest_filled_state_percent": {"O 2p": 92, "Zn 3d": 4, "Nb 4d": 1, "Ti 3d": 1, "the rest": 2}, "shares_of_the_lowest_empty_state_percent": {"Ti 3d": 57, "Nb 4d": 38, "O 2p": 2, "the rest": 3}}, "ground_state": {"method": "r²SCAN", "program": "our DFT code", "energy_above_hull_meV_per_atom": 23, "magnetic_order": "none"}, "run_times": {"this_property": ["Our DFT code, r²SCAN single point with density of states (12 atoms, 150 k-points, 1,320-point k-mesh for the density of states): 33 s on 16 vCPUs (AMD EPYC)."]}}